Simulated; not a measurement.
{"formula": "CoVO4", "space_group": "Cmcm", "property": "phonon spectrum", "method": {"name": "harmonic phonons by finite displacements in r²SCAN+U", "program": "The DFT code for the forces and phonopy 4.13 for the interpolation, with our own scripts for the force constants and sums", "known_error": "In our tests of r²SCAN on insulators without moments, the highest optical frequency at Γ, without any longitudinal shift, was typically 1.3% from the measured one (91 crystals) and the entropy at 298 K 1.2% (62), with nine in ten within about 6 and 4%, but one soft polar mode was 30% too low."}, "notes": ["The force constants are from frozen waves at 6 distinct wavevectors, on a superlattice that is at least 9 Å across.", "The LO–TO splitting is from Born charges and ε∞ found by perturbation theory with r²SCAN+U.", "The optical frequencies at Γ are without the shift of the longitudinal modes.", "On a superlattice under 10 Å across the displacements may be off by 5% or more, since it has few of the long waves on which they rest.", "The sums over the modes are given whether or not the crystal survives to each temperature, and leave out anharmonicity and thermal expansion.", "An instability between the calculated wavevectors could be missed, as could a weak one to a uniform strain.", "The Debye temperature is that of a Debye spectrum with the same mean frequency, and can lie far from the usual one, which rests on the sound waves.", "The dispersion's lines are in the reciprocal axes of the conventional cell, and run from Γ up to the wave that doubles the primitive cell. A point with * is interpolated, which is least sure for the lowest branches, and can make a real mode imaginary. At ζ = 0 the longitudinal modes have their shift for that direction. On a superlattice under 10 Å across, a low mode with * can be off by half or more, as one was in our test of HfVGe.", "Wavevectors q are in the reciprocal axes of the conventional cell. After ≡ comes the shortest equivalent one.", "The remaining notes are on the crystal's structure and ground state.", "In a compound of low-spin Fe, Co or Ni without moments, the gap in r²SCAN+U can be too wide as well as too narrow."], "caution": "The crystal's structure or ground state is in some doubt; see the notes after the results.", "structure": {"cell": {"a": 5.451, "b": 8.128, "c": 5.763}, "sites": [["Co", "4a", 0, 0, 0], ["V", "4c", 0, 0.3536, 0.25], ["O", "8f", 0, 0.2306, 0.0228], ["O", "8g", 0.2308, 0.9828, 0.25]], "relaxed_in": "r²SCAN+U (U = 2.3 eV on Co and 1 eV on V)", "starting_structure": "a calculated one from the Materials Project"}, "values": {"has_imaginary_modes": false, "highest_frequency_cm-1": 1018, "optical_frequencies_at_gamma_cm-1": [183, 204, 226, 238, 258, 278, 290, 299, 322, 336, 345, 355, 388, 390, 414, 431, 439, 451, 453, 458, 481, 488, 498, 530, 534, 664, 702, 711, 774, 858, 946, 957, 968], "highest_longitudinal_frequency_at_gamma_cm-1": 1015, "frequencies_at_zone_boundary_cm-1": {"q = (1/2, 1/2, 0)": [102, 109, 165, 190, 206, 234, 234, 248, 254, 276, 292, 325, 339, 351, 355, 356, 385, 400, 402, 437, 447, 451, 470, 491, 491, 516, 528, 538, 687, 726, 726, 825, 872, 943, 952, 985], "q = (0, 0, 1/2)": [121, 121, 127, 127, 162, 162, 262, 262, 297, 297, 304, 304, 328, 328, 386, 386, 414, 414, 420, 420, 435, 435, 467, 467, 489, 489, 558, 558, 685, 685, 742, 742, 946, 946, 964, 964], "q = (1, 0, 0) ≡ (0, 1, 0)": [130, 136, 181, 182, 207, 229, 231, 238, 244, 246, 270, 287, 296, 338, 374, 386, 389, 394, 403, 447, 459, 460, 480, 482, 499, 506, 528, 565, 665, 712, 753, 806, 880, 934, 945, 1011], "q = (1/2, 1/2, 1/2)": [142, 142, 166, 166, 215, 215, 252, 252, 264, 264, 307, 307, 339, 339, 367, 367, 382, 382, 424, 424, 446, 446, 467, 467, 502, 502, 538, 538, 717, 717, 752, 752, 910, 910, 975, 975], "q = (1, 0, 1/2) ≡ (0, 1, 1/2)": [142, 142, 168, 168, 224, 224, 243, 243, 253, 253, 287, 287, 303, 303, 365, 365, 409, 409, 435, 435, 436, 436, 479, 479, 492, 492, 557, 557, 691, 691, 773, 773, 912, 912, 978, 978]}, "dispersion_cm-1": {"(ζ, 0, 0)": {"ζ = 0": [0, 0, 0, 183, 204, 226, 238, 258, 278, 290, 299, 322, 336, 345, 355, 388, 390, 414, 431, 439, 452, 453, 458, 481, 488, 498, 530, 534, 702, 711, 774, 850, 858, 946, 957, 968], "ζ = 1/2*": [102, 134, 166, 194, 200, 209, 236, 256, 257, 285, 301, 314, 323, 347, 348, 373, 385, 397, 401, 435, 437, 451, 478, 491, 493, 516, 527, 541, 688, 717, 737, 844, 868, 936, 946, 985], "ζ = 1": [130, 136, 181, 182, 207, 229, 231, 238, 244, 246, 270, 287, 296, 338, 374, 386, 389, 394, 403, 447, 459, 460, 480, 482, 499, 506, 528, 565, 665, 712, 753, 806, 880, 934, 945, 1011]}, "(0, ζ, 0)": {"ζ = 0": [0, 0, 0, 183, 204, 226, 238, 258, 278, 290, 299, 322, 336, 346, 355, 390, 393, 414, 431, 439, 451, 453, 458, 488, 498, 502, 530, 534, 664, 702, 774, 775, 858, 957, 968, 1015], "ζ = 1/2*": [91, 93, 118, 172, 216, 224, 236, 242, 250, 272, 275, 309, 324, 344, 372, 376, 404, 409, 411, 441, 453, 463, 471, 485, 497, 502, 529, 550, 665, 706, 758, 796, 870, 946, 950, 1018], "ζ = 1": [130, 136, 181, 182, 207, 229, 231, 238, 244, 246, 270, 287, 296, 338, 374, 386, 389, 394, 403, 447, 459, 460, 480, 482, 499, 506, 528, 565, 665, 712, 753, 806, 880, 934, 945, 1011]}, "(0, 0, ζ)": {"ζ = 0": [0, 0, 0, 183, 204, 226, 238, 259, 278, 290, 299, 322, 336, 345, 355, 388, 390, 414, 431, 439, 451, 455, 458, 481, 488, 498, 534, 562, 664, 702, 711, 774, 943, 946, 957, 968], "ζ = 1/4*": [56, 66, 92, 180, 185, 193, 233, 270, 291, 292, 298, 312, 336, 350, 366, 377, 398, 418, 426, 437, 440, 446, 459, 477, 488, 494, 545, 562, 671, 697, 720, 764, 944, 946, 960, 967], "ζ = 1/2": [121, 121, 127, 127, 162, 162, 262, 262, 297, 297, 304, 304, 328, 328, 386, 386, 414, 414, 420, 420, 435, 435, 467, 467, 489, 489, 558, 558, 685, 685, 742, 742, 946, 946, 964, 964]}}, "density_of_states": {"bin_width_cm-1": 100, "percent_of_modes": [1, 12, 17, 17, 23, 8, 3, 8, 3, 9, 0]}, "mean_frequency_cm-1": 452, "mean_frequency_by_element_cm-1": {"Co": 329, "V": 412, "O": 493}, "debye_temperature_of_the_mean_frequency_K": 868, "widest_gap_cm-1": 99, "branch_groups": [{"branches": 26, "range_cm-1": [0, 517], "kinetic_energy_percent": {"O": 62, "Co": 21, "V": 17}}, {"branches": 2, "range_cm-1": [527, 565], "kinetic_energy_percent": {"O": 80, "Co": 18}}, {"branches": 8, "range_cm-1": [664, 1018], "kinetic_energy_percent": {"O": 80, "V": 19}}], "zero_point_energy_meV_per_atom": 84.1, "vibrational_free_energy_meV_per_atom": {"50 K": 84, "100 K": 83, "200 K": 78, "298 K": 67, "600 K": -1, "1000 K": -144}, "vibrational_entropy_J_per_K_mol_atoms": {"50 K": 0.4, "100 K": 2.3, "200 K": 8.3, "298 K": 14.2, "600 K": 28.1, "1000 K": 40.0}, "isochoric_heat_capacity_J_per_K_mol_atoms": {"50 K": 1.2, "100 K": 5.0, "200 K": 12.5, "298 K": 17.0, "600 K": 22.2, "1000 K": 23.9}, "isochoric_specific_heat_at_298_K_J_per_g_K": 0.586, "mean_on_site_force_constant_N_per_m": {"Co": 442, "V": 741, "O": 283}, "rms_displacement_along_one_axis_at_298_K_Å": {"Co": 0.055, "V": 0.058, "O": 0.074}, "rms_displacement_along_one_axis_at_0_K_Å": {"Co": 0.034, "V": 0.035, "O": 0.053}, "rms_displacement_by_axis_at_298_K_Å": {"Co": {"a": 0.054, "b": 0.058, "c": 0.053}, "V": {"a": 0.054, "b": 0.056, "c": 0.064}, "O": {"a": 0.075, "b": 0.074, "c": 0.073}}}, "ground_state": {"method": "r²SCAN+U", "program": "dft", "energy_above_hull_meV_per_atom": 38, "magnetic_order": "none"}, "notes_on_the_results": {"notes": ["The zone's boundary is listed only where a wave doubles the cell. The softest mode there has 37% of its kinetic energy on Co, 37% on O and 27% on V.", "The remaining notes are on the crystal's structure and ground state.", "Only estimates put some other structures of this formula higher, so one may still be lower. They rest partly on a stored DFT result in the DFT code's r²SCAN+U+rVV10, shifted by a fit to the scale of the DFT code's r²SCAN+U, and partly on a structure that a learned potential relaxed, and DFT didn't."]}, "run_times": {"this_property": ["r²SCAN+U single point (12 atoms, 256 k-points): 24 s on 4 vCPUs (Intel Xeon).", "r²SCAN+U single point, 54 runs: from 7 s (12 atoms, 256 k-points) to 79 s (24 atoms, 128 k-points) on 16 vCPUs, summing to 22 min.", "r²SCAN+U DFPT permittivity and Born charges with their ground state (12 atoms, 128 k-points, further k-points of its own for the field's response): 13 s on 16 vCPUs (AMD EPYC).", "phonopy, phonon spectrum and thermal properties from given force constants (12 atoms): 3 s on 4 vCPUs (AMD EPYC).", "phonopy, phonon density of states from given force constants (12 atoms): 2 s on 4 vCPUs (AMD EPYC).", "phonopy, phonon dispersion from given force constants (12 atoms): 2 s on 4 vCPUs (AMD EPYC).", "Together these used 5.9 vCPU-hours."]}}